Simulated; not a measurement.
{"formula": "CaMg2F6", "space_group": "C2/m", "property": "spin–orbit splittings at the band edges", "method": {"name": "r²SCAN with spin–orbit coupling", "program": "dft", "known_error": "In our tests on 11 semiconductors with no atom heavier than tellurium, r²SCAN's split-off energies were typically 5% under the measured ones (in Carrier and Wei, arXiv:cond-mat/0403409), while its gaps are usually too narrow, and its spin splittings have had only one test against measurement (Sakano et al., arXiv:1205.3005)."}, "notes": ["The bands, and so the gap, were made self-consistent with spin–orbit coupling, with no atom moved.", "The crystal has an inversion, which with time reversal keeps every level twofold, so no band's spins are split.", "Coordinates of k are in the reciprocal axes of the conventional cell.", "The remaining notes are on the crystal's structure and ground state.", "The gap of a halide in r²SCAN is typically 25 to 35% too narrow, by our tests."], "values": {"r²SCAN_gap_without_the_coupling_eV": 7.96, "r²SCAN_gap_with_the_coupling_eV": 7.96, "valence_top_at": "near k = (0.33, 0, −0.58)", "conduction_bottom_at": "Γ", "valence_spin_splitting_meV": 0, "valence_spin_splitting_coefficient_α_eV_Å": 0, "conduction_spin_splitting_meV": 0, "conduction_spin_splitting_coefficient_α_eV_Å": 0}, "structure": {"cell": {"a": 9.929, "b": 3.816, "c": 7.023, "beta": 118.04}, "sites": [["Ca", "2a", 0, 0, 0], ["Mg", "4i", 0.1732, 0, 0.5976], ["F", "4i", 0.0158, 0, 0.69], ["F", "4i", 0.2926, 0, 0.4208], ["F", "4i", 0.3482, 0, 0.8833]], "relaxed_in": "r²SCAN", "starting_structure": "a calculated one from the Alexandria database"}, "ground_state": {"method": "r²SCAN", "program": "dft", "energy_above_hull_meV_per_atom": 41, "magnetic_order": "none"}, "notes_on_the_results": {"notes": ["Without the coupling, neither edge is a threefold level that lies clear of the other bands, so no split-off energy is given."]}, "run_times": {"this_property": ["r²SCAN+SOC single point with band energies (9 atoms, 100 k-points, with a search for the band edges over many further k-points): 7 s on 16 vCPUs (AMD EPYC)."]}}